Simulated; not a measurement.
{"formula": "Ni2InS3", "space_group": "P-3m1", "property": "relaxed structure and formation energy", "method": {"name": "r²SCAN", "program": "dft", "known_error": "On magnetic metals in our tests, it missed measured formation enthalpies by 0.08 eV per atom and volumes by 2% on average. Its competing phases and elements may have used any of our builds. Put on one zero, their energies agreed within 0.13 meV per atom in nine of ten, but about one magnetic run in fifty ended in another state."}, "notes": ["A learned potential took the relaxation's first steps, and DFT finished it. No distortion of lower symmetry was looked for, except any that an order of spins or orbitals brings, so the crystal may be unstable against one.", "The hull is built from a list of measured and predicted phases of these elements, in the same method. Most of those were relaxed by a learned potential and then loosely by DFT, which in a few left the potential's cell as it was.", "In our tests the cohesive energies of 22 transition metals missed by 0.4 eV per atom on average, and a compound carries its elements' errors in proportion.", "The states at the Fermi level are averaged over about 0.1 eV.", "A label such as Ni1 counts that element's sites, in the structure's order.", "Our list of phases has no other structure of this formula, so none was compared.", "Without a U, r²SCAN can turn an insulating sulfide or selenide with moments into a metal, as r²SCAN did GaV₄S₈ in our tests, though most such metals had no gap in HSE06 either.", "r²SCAN can give a metal moments that are too large, or that the real one lacks, and can choose the wrong order."], "caution": "Some of these results are doubtful; see the notes after them.", "values": {"formation_energy_eV_per_atom": -0.501, "energy_above_hull_meV_per_atom": 81, "cohesive_energy_eV_per_atom": 3.93, "band_gap_eV": 0.0, "states_at_fermi_level_per_eV_per_atom": 0.22, "unenhanced_sommerfeld_coefficient_mJ_per_K2_per_mol_of_atoms": 0.52, "density_g_per_cm3": 5.38, "volume_Å3_per_atom": 16.9, "magnetic_order": "antiferromagnetic", "kind_of_order_is_decided_in_this_method": true, "net_moment_μB_per_formula_unit": 0.0, "dimensions_of_bonding": 3, "is_polar": false, "nearest_neighbours_Å": {"Ni–S": 2.23, "In–S": 2.72}, "neighbours": {"Ni1": "6 S at 2.36 Å [NiS₆ octahedron, angles 81 to 99°]", "Ni2": "4 S at 2.23 Å and 2 In at 2.76 Å [NiS₄ square]", "In": "3 S at 2.72 Å and 3 Ni at 2.76 Å", "S": "3 Ni (2 at 2.23 and 1 at 2.36 Å) and 1 In at 2.72 Å"}, "shortest_distances_of_other_pairs_Å": {"Ni–Ni": 3.4}, "lowest_mixture_of_other_formulas": [{"formula": "NiIn2S4", "space_group": "Imma", "share_of_atoms": 0.583, "formation_energy_eV_per_atom": -0.688, "structure_is_from": "the Materials Project"}, {"formula": "Ni3S2", "space_group": "R32", "share_of_atoms": 0.417, "formation_energy_eV_per_atom": -0.432, "structure_is_from": "the Materials Project"}], "energy_above_that_mixture_meV_per_atom": 81}, "structure": {"cell": {"a": 6.809, "c": 5.052}, "sites": [["Ni", "1a", 0, 0, 0], ["Ni", "3e", 0.5, 0, 0], ["In", "2d", "1/3", "2/3", 0.3822], ["S", "6i", 0.1757, 0.8243, 0.7745]], "relaxed_in": "r²SCAN", "before_relaxation": {"source": "a calculated one from the Alexandria database", "space_group": "P-3m1", "cell": {"a": 6.807, "c": 5.208}, "sites": [["Ni", "1a", 0, 0, 0], ["Ni", "3e", 0.5, 0, 0], ["In", "2d", "1/3", "2/3", 0.382], ["S", "6i", 0.1721, 0.8279, 0.7859]]}}, "notes_on_the_results": {"notes": ["Through its 6 S, Ni1 shares edges with 6 Ni, and corners with 6 In. Through its 4 S, Ni2 shares edges with 2 Ni and 2 In, and corners with 4 Ni (Ni–S–Ni 100°). Through its 3 S, In shares edges with 3 Ni, and corners with 3 Ni.", "The formation energy is relative to ferromagnetic fcc Ni, tetragonal In and orthorhombic S₈.", "A non-collinear magnetic order, of which none was calculated, is likely to be lower.", "In its magnetic order, a distortion strains the crystal by up to 0.2%, which is averaged out in the structure that is given.", "It has no gap, as the valence and conduction bands overlap, by at least 0.29 eV."]}, "run_times": {"relaxation_and_ground_state": ["The learned potential PET-OMat, first guess at the structure, which DFT may not use (12 atoms): 8 s on 4 vCPUs (Intel Xeon).", "r²SCAN single point, 9 runs (12 atoms): from 9 s (175 k-points, light settings) to 25 s (80 k-points, spin-polarised, light settings) on 4 vCPUs (Intel Xeon), summing to 2.2 min.", "r²SCAN single point, 13 runs (spin-polarised): from 5 s (24 atoms, 100 k-points, light settings) to 67 s (24 atoms, 288 k-points) on 16 vCPUs, summing to 4.0 min.", "r²SCAN relaxation, 3 runs: from 16 s (12 atoms, 243 k-points, 7 steps) to 55 s (24 atoms, 96 k-points, spin-polarised, 5 steps) on 16 vCPUs (Intel Xeon), summing to 98 s.", "r²SCAN single point with band energies, 3 runs (24 atoms, 288 k-points, spin-polarised): from 67 s (bands at 65 k-points) to 2.8 min (bands at 181 k-points) on 16 vCPUs (Intel Xeon), summing to 5.4 min.", "Together these used 3.1 vCPU-hours."]}}